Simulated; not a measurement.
{"formula": "Tb3Cu4Sn4", "space_group": "Immm", "property": "plasma frequency and Fermi velocity", "method": {"name": "r²SCAN", "program": "Our DFT code and BoltzTraP2 26.3.1", "known_error": "In our tests on 28 metals, its plasma frequencies missed the measured ones by 13% in the median and were mostly too high, most of all in the magnets Fe and FeSn, at 1.7 and 2.6 times the measured."}, "notes": ["BoltzTraP2 interpolated the bands from 1173 irreducible k-points. The sums over the Fermi surface are at 300 K, without spin–orbit coupling. The plasma frequency is Drude's, unscreened. All electrons are taken to have one mean free path λ, which isn't calculated. Correlations that make electrons heavier are left out.", "The remaining notes are on the crystal's structure and ground state.", "Tb is calculated as trivalent, with its 4f electrons held in the core, so their moment and levels are left out. Its PAW file is pslibrary's, regenerated with an added f projector that was set by agreement with VASP.", "The ground state's values with spin–orbit coupling are our DFT code's without it, plus the changes that VASP finds in r²SCAN, since our DFT code can't add it with our PAW files that hold 4f electrons in the core."], "values": {"plasma_frequency_eV": 3.16, "rms_fermi_velocity_1e5_m_per_s": 6.47, "resistivity_times_mean_free_path_1e-16_ohm_m2": 33.7, "lowest_plasma_frequency_eV": 2.49, "highest_plasma_frequency_eV": 3.82, "resistivity_times_mean_free_path_along_best_axis_1e-16_ohm_m2": 24.3, "resistivity_times_mean_free_path_along_worst_axis_1e-16_ohm_m2": 51.5}, "structure": {"cell": {"a": 4.457, "b": 6.923, "c": 14.673}, "sites": [["Tb", "2a", 0, 0, 0], ["Tb", "4j", 0.5, 0, 0.368], ["Cu", "8l", 0, 0.3139, 0.3299], ["Sn", "4h", 0, 0.2022, 0.5], ["Sn", "4i", 0, 0, 0.2164]], "relaxed_in": "r²SCAN", "starting_structure": "a calculated one from the Materials Project"}, "ground_state": {"method": "r²SCAN", "program": "our DFT code", "energy_above_hull_meV_per_atom": 0, "magnetic_order_without_4f_moments": "none"}, "notes_on_the_results": {"notes": ["The plasma frequency is 3.82 eV along a, 3.02 along b and 2.49 along c, with a root mean square of 3.16. On their own k-mesh, these sums have 0.19 states per eV and atom at the Fermi level.", "The resistivity times λ is 24.3 × 10⁻¹⁶ Ω m² along a, 35.4 along b and 51.5 along c, with a harmonic mean of 33.7."]}, "run_times": {"this_property": ["Our DFT code, r²SCAN single point with band energies, 7 runs (11 atoms, 192 k-points): from 9 s (bands at 77 k-points) to 43 s (bands at 1,173 k-points) on 16 vCPUs (AMD EPYC), summing to 2.5 min.", "BoltzTraP2, band interpolation and Boltzmann transport, 4 runs (11 atoms, 4 bands): from 4 s (77 irreducible k-points) to 10 s (1,173 irreducible k-points) on 4 vCPUs (AMD EPYC), summing to 22 s.", "Together these used 42 vCPU-minutes."]}}